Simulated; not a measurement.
{"formula": "YMgCu4", "space_group": "F-43m", "property": "phonon-limited electrical resistivity", "method": {"name": "Harmonic phonons and their coupling to the electrons by linear response in r²SCAN, without spin–orbit coupling, and then the Boltzmann equation, whose result our own script scales to the converged plasma energy", "program": "dft", "known_error": "In our tests it gave 0.35 to 1.6 times the measured resistivities of 37 compounds, and typically 0.85 times."}, "notes": ["The mesh of phonons stands for a supercell 12 Å wide. The electrons' smearing of 0.4 eV, with which the phonons were calculated, can hide a weak charge-density wave. For the sums over the Fermi surface, the phonons and their coupling were interpolated onto a much denser mesh.", "The wire is a square one along an edge of the cubic cell, whose walls scatter every electron diffusely. Wires in other directions may differ: in our two tests on cubic metals, they gave up to 7% more in NiAl, and about twice as much in ReO₃.", "In our tests on 20 superconductors, λ in r²SCAN was typically 1.5 times the value inferred from experiment."], "caution": "Some of these results are doubtful; see the notes after them.", "values": {"resistivity_300K_microohm_cm": 13, "resistivity_rise_300K_percent_per_K": 0.36, "resistivity_77K_microohm_cm": 2.2, "resistivity_of_8nm_wire_along_best_of_three_axes_300K_microohm_cm": 28, "current_weighted_mean_free_path_300K_nm": 11, "drude_lifetime_300K_fs": 17, "electronic_thermal_conductivity_by_wiedemann_franz_300K_W_per_m_K": 55, "plasma_energy_eV": 4.7, "root_mean_square_fermi_speed_1e6_m_per_s": 0.57, "states_of_both_spins_at_fermi_level_per_eV_per_atom": 0.39, "electron_phonon_coupling_lambda": 0.25, "transport_electron_phonon_coupling": 0.25, "phonon_energy_below_which_half_of_the_transport_coupling_lies_meV": 16, "phonon_energy_below_which_half_of_the_resistivity_at_77K_lies_meV": 15}, "structure": {"cell": {"a": 7.169}, "sites": [["Y", "4a", 0, 0, 0], ["Mg", "4c", 0.25, 0.25, 0.25], ["Cu", "16e", 0.6236, 0.6236, 0.6236]], "relaxed_in": "r²SCAN", "starting_structure": "a calculated one from the Materials Project"}, "ground_state": {"method": "r²SCAN", "program": "dft", "energy_above_hull_meV_per_atom": 0, "magnetic_order": "none"}, "notes_on_the_results": {"notes": ["In μΩ cm, the resistivity is 1207 times the transport coupling, λ_tr, over the square of the plasma energy in eV, times 0.96 for how fully 300 K excites the phonons, and times 1.01 for the rest: the current favours the states that scatter least, and the bands change within kT of the Fermi level. The rise with temperature and the value at 77 K are by Ziman's formula, which at 77 K lay 10 to 80% above the full Boltzmann equation in our tests.", "The mean free path isn't scaled to the converged plasma energy, and its convergence with the mesh for the Fermi surface wasn't checked. With an eighth of the points on the mesh for the Fermi surface, the resistivity comes out within 1%, and the wire's differs by under 1%. The full mesh's density of states is within 3% of the converged one. The phonons' own mesh wasn't refined. At q = (0.5, 0.5, 0.5) in the reciprocal axes of the cell that is given, where a distortion would double the primitive cell, the phonons are merely interpolated, so an instability there could be missed."]}, "run_times": {"this_property": ["r²SCAN single point, 2 runs (6 atoms): 5 s (5×5×5 k-mesh) and 11 s (1,024 k-points) on 4 vCPUs (Intel Xeon).", "r²SCAN relaxation (6 atoms, 432 k-points, 2 steps): 9 s on 4 vCPUs (Intel Xeon).", "r²SCAN DFPT electron–phonon coupling with its ground state, Boltzmann resistivity and Eliashberg equations (6 atoms, 432 k-points, 16-point q-mesh, 8,192-point fine k- and q-mesh): 22 min on 16 vCPUs (Intel Xeon).", "Together these used 5.9 vCPU-hours."]}}